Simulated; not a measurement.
{"material": "amorphous Mg₀.₇Y₀.₃O₁.₁₅ on 4H-SiC", "family": "amorphous insulators on GaN and silicon carbide", "design": {"channel": "4H-SiC", "host": "Mg", "guest": "Y", "share": 0.3, "nitrogen": 0}, "what": "one cell of amorphous Mg₀.₇Y₀.₃O₁.₁₅", "formula": "Mg38Y16O62", "method": "Quenched from the melt with the learned potential PET-MAD, which also gave the vibrations, and relaxed with its cell in r²SCAN (our DFT code). The gap with vibrations is from one snapshot, so its difference from the gap at rest is noisy. A gap is at Γ. It passes over one filled level for every 20 anions, and up to as many empty ones that are spread over fewer than ten atoms. The optical permittivity is from r²SCAN in VASP.", "check_against_measurements": {"summary": "Barriers for holes were compared with 18 photoemission values from three groups, mostly of simple oxides on GaN. A change of insulator within one group's values was 0.63 eV off, against 1.03 eV for predicting no change, but among the metal oxides alone it was hardly better than predicting no change. Barriers for electrons failed the same check (1.6 eV off, no better than no change), and oxynitrides, the interface's own dipole and the other properties are unchecked.", "properties": {"barrier for holes": {"bar": "missed, with an error in a change of 0.63 eV, where 0.5 was allowed and predicting no change gives 1.03", "least_change_taken_as_resolved": "0.65 eV"}}, "failed": {"barrier for electrons": "an error in a change of 1.63 eV, against a bar of 0.50 and 1.60 for predicting no change"}}, "known_limit": "Against 12 measured cases on GaN and SiC, ten of this method's conduction edges were within about 0.8 eV, as often high as low. MgO's was about 3 eV too low, and that of an oxide of Al and Ti 1.5 eV too high. So a change in the barrier for electrons between insulators was no better than predicting none.", "caveats": ["By our own rule, a cell is partly crystallised if its cations' strongest Bragg peak is over half a perfect crystal's. Glassy ones have 0.15 to 0.4 of it, and some lie between.", "The hybrid's gaps of these glasses can miss those of real films by about 2 eV either way. Silica's is 9.9 eV against a measured 8.9 (Afanas'ev and Stesmans, 2000), and MgO's barriers on GaN are 2.3 eV for holes and 0.1 for electrons, against a measured 1.2 and 2.8 (Supardan and colleagues, 2019)."], "quench_ps": 13.8, "partly_crystallised": false, "density_g_cm3": 3.664, "optical_permittivity_zz": 3.192, "gap_ev": {"r2scan": 3.678, "hse06": 4.641, "dielectric_dependent_pbe0": 5.951, "dielectric_dependent_pbe0_with_vibrations": 5.693}, "cations": {"Mg": {"anions_around": 4.421, "median_bond_angstrom": 2.002}, "Y": {"anions_around": 6.0, "median_bond_angstrom": 2.276}}, "largest_force_left_ev_angstrom": 0.033, "structure_from_learned_potential": {"lattice_angstrom": [[11.487, 0.0, 0.0], [0.0, 11.487, 0.0], [0.0, 0.0, 11.487]], "sites_fractional": [["O", 0.5718, 0.7673, 0.9905], ["Mg", 0.1173, 0.3231, 0.8518], ["O", 0.4841, 0.5091, 0.9536], ["Mg", 0.5836, 0.4237, 0.8393], ["Mg", 0.9517, 0.946, 0.1497], ["O", 0.8577, 0.087, 0.141], ["Y", 0.9077, 0.7086, 0.0815], ["Mg", 0.7668, 0.9723, 0.6679], ["Mg", 0.2206, 0.9639, 0.1537], ["O", 0.2673, 0.4618, 0.0896], ["O", 0.6362, 0.5788, 0.507], ["Y", 0.9886, 0.1284, 0.9898], ["O", 0.6303, 0.5847, 0.1551], ["O", 0.4409, 0.8661, 0.6323], ["Mg", 0.1722, 0.0535, 0.4614], ["O", 0.1357, 0.8513, 0.7516], ["O", 0.724, 0.4855, 0.893], ["Mg", 0.4721, 0.2211, 0.5429], ["O", 0.2168, 0.8339, 0.0451], ["O", 0.3888, 0.4867, 0.3367], ["O", 0.2275, 0.0516, 0.6231], ["Y", 0.1743, 0.3301, 0.6041], ["O", 0.1029, 0.2089, 0.4344], ["Mg", 0.1273, 0.8922, 0.9177], ["O", 0.2107, 0.7239, 0.2857], ["O", 0.1349, 0.454, 0.3053], ["Mg", 0.2093, 0.6809, 0.1213], ["Mg", 0.7833, 0.6299, 0.4267], ["O", 0.823, 0.4776, 0.3664], ["Mg", 0.7458, 0.4259, 0.5145], ["Y", 0.476, 0.4738, 0.5229], ["Mg", 0.727, 0.1912, 0.5316], ["Mg", 0.0216, 0.7992, 0.6199], ["O", 0.9666, 0.4344, 0.8669], ["O", 0.0853, 0.0571, 0.1468], ["Mg", 0.5144, 0.9659, 0.7539], ["O", 0.8684, 0.2862, 0.5049], ["O", 0.3378, 0.3227, 0.5043], ["O", 0.2689, 0.2222, 0.2358], ["Y", 0.6027, 0.768, 0.1943], ["Mg", 0.6139, 0.9962, 0.4016], ["O", 0.7668, 0.1453, 0.6852], ["Mg", 0.4693, 0.0446, 0.0088], ["O", 0.843, 0.2253, 0.9082], ["Mg", 0.7101, 0.013, 0.1318], ["O", 0.0969, 0.2842, 0.0201], ["Mg", 0.3529, 0.8255, 0.275], ["Mg", 0.9244, 0.8076, 0.8281], ["Y", 0.0616, 0.445, 0.1289], ["O", 0.3979, 0.7028, 0.1478], ["O", 0.3934, 0.9683, 0.8768], ["O", 0.4716, 0.0858, 0.4459], ["Mg", 0.7035, 0.8581, 0.9422], ["Mg", 0.6107, 0.2355, 0.0387], ["O", 0.6733, 0.9498, 0.8026], ["O", 0.8816, 0.5183, 0.106], ["O", 0.1968, 0.4537, 0.7737], ["O", 0.6212, 0.085, 0.254], ["O", 0.832, 0.4792, 0.6543], ["Mg", 0.1, 0.1896, 0.255], ["Y", 0.5575, 0.7596, 0.5064], ["O", 0.3961, 0.9585, 0.1402], ["Y", 0.7971, 0.2135, 0.2627], ["O", 0.9676, 0.882, 0.9832], ["O", 0.7167, 0.7582, 0.3469], ["O", 0.4617, 0.4176, 0.7165], ["Y", 0.853, 0.875, 0.4176], ["Y", 0.2896, 0.281, 0.0466], ["O", 0.6823, 0.9055, 0.5341], ["Mg", 0.639, 0.6078, 0.9762], ["Mg", 0.1114, 0.8373, 0.3699], ["Mg", 0.9853, 0.3889, 0.3952], ["O", 0.905, 0.7148, 0.5127], ["O", 0.6356, 0.0637, 0.9972], ["O", 0.9848, 0.6617, 0.748], ["Y", 0.4237, 0.1025, 0.2609], ["O", 0.1221, 0.0567, 0.8717], ["O", 0.9224, 0.9208, 0.6979], ["Mg", 0.0879, 0.5673, 0.8544], ["Mg", 0.8287, 0.3882, 0.9861], ["Mg", 0.355, 0.51, 0.8261], ["Mg", 0.8453, 0.5655, 0.8088], ["O", 0.9658, 0.2958, 0.2434], ["O", 0.2461, 0.9621, 0.333], ["O", 0.7957, 0.0769, 0.4181], ["Y", 0.441, 0.5224, 0.1493], ["O", 0.5883, 0.2591, 0.8714], ["O", 0.969, 0.8248, 0.2624], ["O", 0.0808, 0.4725, 0.5274], ["O", 0.0785, 0.6212, 0.0291], ["O", 0.5024, 0.8499, 0.3493], ["O", 0.0232, 0.9692, 0.4748], ["O", 0.1526, 0.7455, 0.5207], ["Mg", 0.9514, 0.135, 0.4816], ["Mg", 0.7542, 0.4801, 0.2085], ["Mg", 0.7025, 0.1278, 0.8483], ["Mg", 0.4458, 0.2564, 0.7845], ["O", 0.2942, 0.2414, 0.8582], ["O", 0.7181, 0.329, 0.1314], ["O", 0.0516, 0.2313, 0.7128], ["O", 0.7583, 0.8539, 0.1149], ["O", 0.8046, 0.7123, 0.9122], ["O", 0.3791, 0.638, 0.5391], ["O", 0.6106, 0.3146, 0.5113], ["Mg", 0.3844, 0.011, 0.569], ["Mg", 0.0721, 0.0168, 0.7093], ["O", 0.318, 0.6766, 0.832], ["Y", 0.3882, 0.7912, 0.9656], ["Mg", 0.9648, 0.5738, 0.5998], ["Y", 0.2191, 0.5933, 0.4191], ["Mg", 0.277, 0.3549, 0.34], ["Mg", 0.2796, 0.0797, 0.7965], ["Y", 0.2836, 0.7603, 0.6662], ["Y", 0.8787, 0.304, 0.7281], ["O", 0.4538, 0.1985, 0.0894], ["O", 0.4539, 0.1202, 0.6855]]}, "structure_after_r2scan": {"lattice_angstrom": [[11.692, 0.156, -0.015], [0.156, 11.348, -0.274], [-0.015, -0.274, 11.412]], "sites_fractional": [["O", 0.5695, 0.77, 0.9866], ["Mg", 0.1192, 0.3139, 0.8515], ["O", 0.4819, 0.5083, 0.9467], ["Mg", 0.5836, 0.4184, 0.832], ["Mg", 0.9659, 0.9514, 0.1546], ["O", 0.8623, 0.0883, 0.1495], ["Y", 0.9047, 0.7145, 0.0796], ["Mg", 0.7678, 0.9714, 0.666], ["Mg", 0.23, 0.9696, 0.1586], ["O", 0.2661, 0.4714, 0.0909], ["O", 0.635, 0.5789, 0.511], ["Y", 0.9869, 0.1371, 0.0034], ["O", 0.6255, 0.5849, 0.1485], ["O", 0.4406, 0.8686, 0.6267], ["Mg", 0.1665, 0.0417, 0.4636], ["O", 0.1389, 0.8608, 0.7504], ["O", 0.7226, 0.4835, 0.8856], ["Mg", 0.4727, 0.2291, 0.5535], ["O", 0.2175, 0.8337, 0.0466], ["O", 0.3996, 0.4759, 0.33], ["O", 0.2286, 0.0517, 0.6232], ["Y", 0.1721, 0.3227, 0.6004], ["O", 0.0967, 0.1989, 0.4379], ["Mg", 0.125, 0.8956, 0.9212], ["O", 0.2093, 0.7037, 0.2835], ["O", 0.1391, 0.439, 0.3095], ["Mg", 0.2124, 0.6729, 0.1123], ["Mg", 0.7804, 0.6277, 0.4352], ["O", 0.82, 0.4726, 0.3667], ["Mg", 0.7446, 0.4238, 0.5144], ["Y", 0.4778, 0.4744, 0.5164], ["Mg", 0.7264, 0.1871, 0.5302], ["Mg", 0.0226, 0.8105, 0.6148], ["O", 0.9629, 0.4332, 0.8644], ["O", 0.0914, 0.0602, 0.1517], ["Mg", 0.5163, 0.9683, 0.7495], ["O", 0.8632, 0.2807, 0.4953], ["O", 0.3347, 0.3272, 0.5025], ["O", 0.2703, 0.2147, 0.2345], ["Y", 0.5989, 0.7721, 0.1914], ["Mg", 0.612, 0.997, 0.402], ["O", 0.7662, 0.1477, 0.6845], ["Mg", 0.476, 0.0518, 0.0059], ["O", 0.8446, 0.2263, 0.91], ["Mg", 0.718, 0.0171, 0.1357], ["O", 0.0973, 0.2926, 0.0226], ["Mg", 0.3473, 0.8104, 0.2854], ["Mg", 0.921, 0.8126, 0.829], ["Y", 0.0589, 0.4522, 0.1349], ["O", 0.3998, 0.7046, 0.1465], ["O", 0.3979, 0.9702, 0.8745], ["O", 0.4709, 0.091, 0.446], ["Mg", 0.6972, 0.8609, 0.9409], ["Mg", 0.6139, 0.2408, 0.042], ["O", 0.6731, 0.9493, 0.7983], ["O", 0.8792, 0.5235, 0.1082], ["O", 0.1951, 0.4461, 0.7754], ["O", 0.6243, 0.0881, 0.2583], ["O", 0.834, 0.4813, 0.6511], ["Mg", 0.1041, 0.1963, 0.262], ["Y", 0.5573, 0.7618, 0.5039], ["O", 0.4004, 0.9689, 0.1325], ["Y", 0.8009, 0.2259, 0.2728], ["O", 0.9688, 0.8865, 0.9856], ["O", 0.7151, 0.7481, 0.3431], ["O", 0.4608, 0.4055, 0.7096], ["Y", 0.8497, 0.8697, 0.4079], ["Y", 0.2866, 0.2833, 0.0514], ["O", 0.6808, 0.9068, 0.5312], ["Mg", 0.6312, 0.6064, 0.9726], ["Mg", 0.109, 0.8256, 0.3649], ["Mg", 0.9843, 0.3858, 0.3989], ["O", 0.9041, 0.7158, 0.5126], ["O", 0.6412, 0.0641, 0.0001], ["O", 0.9857, 0.6633, 0.752], ["Y", 0.4359, 0.1113, 0.2585], ["O", 0.122, 0.065, 0.8817], ["O", 0.9227, 0.9285, 0.7055], ["Mg", 0.0814, 0.5618, 0.8545], ["Mg", 0.8274, 0.3932, 0.9864], ["Mg", 0.3526, 0.5087, 0.8199], ["Mg", 0.8431, 0.5687, 0.8088], ["O", 0.9671, 0.2974, 0.24], ["O", 0.2399, 0.9452, 0.3347], ["O", 0.7984, 0.0684, 0.4153], ["Y", 0.4437, 0.5204, 0.1449], ["O", 0.5873, 0.2565, 0.8741], ["O", 0.9691, 0.8206, 0.2554], ["O", 0.0775, 0.4682, 0.5307], ["O", 0.0743, 0.6201, 0.028], ["O", 0.4986, 0.8498, 0.3491], ["O", 0.0206, 0.958, 0.4782], ["O", 0.1513, 0.7415, 0.5201], ["Mg", 0.9495, 0.1265, 0.4836], ["Mg", 0.7525, 0.4895, 0.209], ["Mg", 0.7065, 0.1279, 0.8494], ["Mg", 0.4423, 0.253, 0.7939], ["O", 0.2934, 0.2378, 0.8634], ["O", 0.7214, 0.3322, 0.1356], ["O", 0.048, 0.2231, 0.7069], ["O", 0.7521, 0.8522, 0.1172], ["O", 0.8038, 0.7176, 0.9081], ["O", 0.3783, 0.6393, 0.5319], ["O", 0.612, 0.313, 0.5079], ["Mg", 0.3847, 0.0156, 0.5642], ["Mg", 0.0678, 0.0286, 0.7175], ["O", 0.3255, 0.6798, 0.8233], ["Y", 0.3883, 0.7963, 0.9664], ["Mg", 0.9637, 0.5769, 0.6018], ["Y", 0.218, 0.5851, 0.4231], ["Mg", 0.2866, 0.3522, 0.3373], ["Mg", 0.2772, 0.0737, 0.7996], ["Y", 0.2848, 0.7676, 0.6641], ["Y", 0.8785, 0.3053, 0.7299], ["O", 0.4584, 0.2139, 0.0921], ["O", 0.4553, 0.1205, 0.6851]]}, "run_times": ["r²SCAN and HSE06 on the channel's crystal in our DFT code (8 atoms): 8 s on 16 vCPUs (Intel Xeon).", "melt, quench and vibrations of the glass with PET-MAD, 6 runs (116 atoms): 1,567 to 2,259 s each on 4 vCPUs (AMD EPYC).", "r²SCAN relaxation of the glass in our DFT code, 6 runs (116 atoms): 139 to 597 s each on 16 vCPUs (AMD EPYC, Intel Xeon).", "levels of the glass in our DFT code, once with HSE06 and twice with dielectric-dependent PBE0, 6 runs (116 atoms): 293 to 658 s each on 16 vCPUs (AMD EPYC, Intel Xeon).", "melt and quench of the insulator on the channel with PET-MAD, 10 runs (294 atoms): 910 to 2,011 s each on 16 vCPUs (AMD EPYC, Intel Xeon).", "r²SCAN relaxation of the stack in our DFT code, 10 runs (390 atoms): 191 to 438 s each on 16 vCPUs (AMD EPYC, Intel Xeon)."]}